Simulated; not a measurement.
{"formula": "NbW2B4", "space_group": "Immm", "property": "relaxed structure and formation energy", "method": {"name": "r²SCAN", "program": "our DFT code", "known_error": "On alloys and other crystals with few anions or none in our tests, it missed measured formation enthalpies by 0.05 eV per atom and volumes by 1.5% on average. Its competing phases and elements may have used one too. Put on one zero, their energies agreed within 0.13 meV per atom in nine of ten, but about one magnetic run in fifty ended in another state."}, "notes": ["A learned potential took the relaxation's first steps, and DFT finished it. No distortion of lower symmetry was looked for, except any that an order of spins or orbitals brings, so the crystal may be unstable against one.", "The values with spin–orbit coupling rest on a further run, with no atom moved. All the others leave it out. In our tests on six compounds, our DFT code and VASP differed by 0.01 eV per atom on average in the coupling's effect on the formation energy.", "The hull is built from a list of measured and predicted phases of these elements, in the same method. Most of those were relaxed by a learned potential and then loosely by DFT, which in a few left the potential's cell as it was.", "In our tests the cohesive energies of 22 transition metals missed by 0.4 eV per atom on average, and a compound carries its elements' errors in proportion.", "The states at the Fermi level are averaged over about 0.1 eV.", "A label such as B1 counts that element's sites, in the structure's order.", "The formation energy is relative to bcc Nb, bcc W and α-rhombohedral B.", "Our list of phases has no other structure of this formula, so none was compared."], "structure": {"cell": {"a": 3.095, "b": 3.209, "c": 13.873}, "sites": [["Nb", "2a", 0, 0, 0], ["W", "4j", 0.5, 0, 0.186], ["B", "4i", 0, 0, 0.4339], ["B", "4j", 0.5, 0, 0.364]], "relaxed_in": "r²SCAN", "before_relaxation": {"source": "a calculated one from the Alexandria database", "space_group": "Immm", "cell": {"a": 3.111, "b": 3.236, "c": 13.942}, "sites": [["Nb", "2a", 0, 0, 0], ["W", "4j", 0.5, 0, 0.1861], ["B", "4i", 0, 0, 0.434], ["B", "4j", 0.5, 0, 0.3639]]}}, "values": {"formation_energy_eV_per_atom": -0.532, "energy_above_hull_meV_per_atom": 8, "cohesive_energy_eV_per_atom": 7.27, "band_gap_eV": 0.0, "states_at_fermi_level_per_eV_per_atom": 0.3, "unenhanced_sommerfeld_coefficient_mJ_per_K2_per_mol_of_atoms": 0.72, "density_g_per_cm3": 12.14, "volume_Å3_per_atom": 9.84, "magnetic_order": "none", "formation_energy_with_spin_orbit_eV_per_atom": -0.518, "band_gap_with_spin_orbit_eV": 0.0, "states_at_fermi_level_with_spin_orbit_per_eV_per_atom": 0.3, "dimensions_of_bonding": 3, "is_polar": false, "nearest_neighbours_Å": {"B–B": 1.83, "W–B": 2.31, "Nb–B": 2.41}, "neighbours": {"Nb": "12 B (8 at 2.41 and 4 at 2.48 Å), 4 W at 3.01 Å and 4 Nb (2 at 3.09 and 2 at 3.21 Å)", "W": "7 B (2 at 2.31, 4 at 2.33 and 1 at 2.47 Å), 8 W (4 at 2.85, 2 at 3.09 and 2 at 3.21 Å) and 2 Nb at 3.01 Å", "B1": "3 B at 1.83 Å, 2 W at 2.31 Å and 4 Nb at 2.41 Å", "B2": "2 B at 1.83 Å (116° apart), 5 W (4 at 2.33 and 1 at 2.47 Å) and 2 Nb at 2.48 Å"}, "lowest_mixture_of_other_formulas": [{"formula": "WB", "space_group": "I4_1/amd", "share_of_atoms": 0.571, "formation_energy_eV_per_atom": -0.379, "structure_is_from": "the Materials Project"}, {"formula": "Nb5B12", "space_group": "R-3m", "share_of_atoms": 0.27, "formation_energy_eV_per_atom": -0.719, "structure_is_from": "our own calculations"}, {"formula": "Nb2B3", "space_group": "Cmcm", "share_of_atoms": 0.159, "formation_energy_eV_per_atom": -0.819, "structure_is_from": "the Materials Project"}], "energy_above_that_mixture_meV_per_atom": 8}, "notes_on_the_results": {"notes": ["The relaxed crystal is itself among the listed phases, one from Alexandria.", "No lower state came from starting with parallel spins."]}, "run_times": {"relaxation_and_ground_state": ["The learned potential PET-MAD, first guess at the structure, which DFT may not use (7 atoms): 13 s on 4 vCPUs (Intel Xeon).", "Our DFT code, r²SCAN single point, 5 runs (7 atoms): from 7 s (144 k-points, spin-polarised) to 15 s (1,280 k-points) on 4 vCPUs (AMD EPYC), summing to 50 s.", "Our DFT code, r²SCAN relaxation, 2 runs (7 atoms): 8 s (576 k-points, 6 steps) and 10 s (1,280 k-points, 4 steps) on 16 vCPUs (AMD EPYC).", "Our DFT code, r²SCAN single point with band energies (7 atoms, 675 k-points, bands at 512 k-points): 4 s on 16 vCPUs (AMD EPYC).", "Our DFT code, r²SCAN single point with density of states (7 atoms, 405 k-points, 3,240-point k-mesh for the density of states): 6 s on 16 vCPUs (AMD EPYC).", "Our DFT code, r²SCAN+SOC single point with density of states (7 atoms, 405 k-points, 3,240-point k-mesh for the density of states): 16 s on 16 vCPUs (AMD EPYC).", "Together these used 16 vCPU-minutes."]}}